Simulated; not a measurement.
{"formula": "HfMo", "space_group": "Imma", "property": "orbital make-up of the electronic states", "method": {"name": "r²SCAN, with Löwdin's projections of the states", "program": "our DFT code", "known_error": "In our tests on 61 crystals, our DFT code and VASP agreed within 0.05 eV on a centre and 1 point on a share nine times in ten, but another choice of orbitals often changes a share by 10 to 60% of itself, and typically moves a centre by 0.1 eV, or by 0.3 for an early metal's d and 0.7 for a metal's p."}, "notes": ["Our DFT code projects the states on free atoms' orbitals, made orthogonal by Löwdin's method, and our own script averages over energy, so counts and shares are approximate.", "A shell's centre is the mean energy of the middle 80% of its filled states, over all its element's atoms, and its marks are the means around their 10% and 90% points. Its count includes its share of the bonds, so a formally empty shell has one too.", "Energies are from the Fermi level, and states are counted down to −17 eV. A shell may have gaps between its marks, so its centre is a mean and needn't be a level. Weight in a distant band can pull a mark far out, and the centre too.", "Densities of states are of both spins, and are converged to about 5%, except beside narrow peaks and in dips. Those at the Fermi level are averaged over about 0.1 eV, so beside a steep edge they take in its tail.", "The rest of the states lies in shells that aren't named, such as most elements' outer s, or in no orbital, as between the atoms. Most metals' empty p shells aren't projected on, so their neighbours' counts and shares take in part of that weight.", "These states are calculated without spin–orbit coupling, which would split Hf 5d."], "values": {"filled_shells": {"Hf 5d": {"electrons_per_atom": 2.9, "centre_eV": -1.83, "lower_mark_eV": -3.6, "upper_mark_eV": -0.3}, "Mo 4d": {"electrons_per_atom": 5.3, "centre_eV": -1.9, "lower_mark_eV": -3.6, "upper_mark_eV": -0.5}}, "states_at_the_fermi_level_per_eV_per_atom": 0.83, "mean_states_per_eV_per_atom_in_ranges_from_the_fermi_level": {"−1.5 to 0 eV": 1.2, "−0.3 to 0 eV": 1.1, "0 to 0.3 eV": 0.82, "0 to 1.5 eV": 0.6}, "shares_at_the_fermi_level_percent": {"Mo 4d": 45, "Hf 5d": 42, "the rest": 13}, "states_at_the_fermi_level_per_eV_per_atom_of_its_element": {"Hf 5d": 0.71, "Mo 4d": 0.75}}, "structure": {"cell": {"a": 3.295, "b": 4.707, "c": 9.5}, "sites": [["Hf", "4e", 0, 0.25, 0.1141], ["Mo", "4e", 0, 0.25, 0.6439]], "relaxed_in": "r²SCAN", "starting_structure": "a calculated one from the Alexandria database"}, "ground_state": {"method": "r²SCAN", "program": "our DFT code", "energy_above_hull_meV_per_atom": 47, "magnetic_order": "none"}, "notes_on_the_results": {"notes": ["Within 1.5 eV of the Fermi level the density of states, per eV and atom and averaged over about 0.1 eV, is highest (1.73) at the lower end of that range. Within 1.5 eV of the Fermi level it is lowest (0.45) at +0.90 eV."]}, "run_times": {"this_property": ["Our DFT code, r²SCAN single point with density of states (4 atoms, 11×11×11 k-mesh, 21×21×21 k-mesh for the density of states): 21 s on 16 vCPUs (AMD EPYC)."]}}